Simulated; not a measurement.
{"formula": "Cu(O2)F", "space_group": "Pmn2_1", "property": "band gap", "method": {"name": "HSE06, without phonons or spin–orbit coupling", "program": "dft", "known_error": "In our tests on nine magnetic oxides of copper, HSE06's gap was always wider than the measured one, by 1.4 eV on average."}, "notes": ["HSE06's band edges were sought on its k-mesh, at points where the ground state's bands lie at or near their edges, and where its own levels pointed to a narrower gap. So a place that symmetry doesn't fix is usually taken from those bands, and is only rough.", "HSE06 can hold up moments and open a false gap in a compound of more than divalent copper that is really a metal.", "Coordinates of k are in the reciprocal axes of the conventional cell.", "The remaining notes are on the crystal's structure and ground state.", "r²SCAN can choose the wrong magnetic order, or give one to a crystal that really has none."], "values": {"band_gap_eV": 0.64, "gap_type": "indirect", "valence_top_at": "Γ", "conduction_bottom_at": "zone-boundary point k = (0.5, 0.5, 0)", "least_direct_gap_eV": 1.24, "least_direct_gap_at": "near k = (0.23, 0.3, 0.3)", "sizes_of_the_largest_moments_within_atomic_spheres_μB": {"Cu": 0.7, "O": 0.36}}, "structure": {"cell": {"a": 3.094, "b": 5.77, "c": 4.612}, "sites": [["Cu", "2a", 0, 0.206, 0], ["O", "2a", 0, 0.3977, 0.3384], ["O", "2a", 0, 0.622, 0.3078], ["F", "2a", 0, 0.9854, 0.6762]], "relaxed_in": "r²SCAN", "starting_structure": "a calculated one from the Alexandria database"}, "ground_state": {"method": "r²SCAN", "program": "dft", "energy_above_hull_meV_per_atom": 138, "band_gap_eV": 0.21, "magnetic_order": "antiferromagnetic"}, "run_times": {"this_property": ["HSE06 single point with band energies, 6 runs (8 atoms, 108 k-points, spin-polarised): from 15 s (bands at 10 k-points) to 92 s (bands at 9 k-points) on 16 vCPUs, summing to 3.4 min.", "PBEsol+U single point (8 atoms, 32 k-points, spin-polarised): 5 s on 4 vCPUs (AMD EPYC).", "HSE06 single point (8 atoms, 108 k-points, spin-polarised): 18 s on 16 vCPUs (AMD EPYC).", "Together these used 60 vCPU-minutes."]}}